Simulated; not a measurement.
{"property": "capture of carriers at a defect's level", "host": "orthorhombic Si₂N₂O", "formula": "Si2N2O", "space_group": "Cmc2_1", "defect": "a vacancy of Si", "symbol": "v_Si", "level": "(+1/0)", "series": ["Capture at the levels of v_Si in orthorhombic Si₂N₂O", "Capture at the (+1/0) level of v_Si in orthorhombic Si₂N₂O, alone and with a neighbouring defect", "Capture at the (+1/0) level of defects on a site of Si in orthorhombic Si₂N₂O", "Capture at the (+1/0) level of a vacancy on a cation's site, in several hosts"], "method": "Every value is calculated by DFT, and not measured, in our plane-wave PAW DFT code. Each is under its method's name: the screened hybrid HSE06; DD-r²SCAN, which is r²SCAN with a share of 1/ε∞ = 0.311 of unscreened exact exchange; the middle-range hybrid HISS; or plain r²SCAN, whose gap is too narrow. The cell has 160 sites, on r²SCAN's lattice, with one mean-value k-point and smooth cutoffs centred on 510 eV (HSE06 and HISS) and 540 eV (DD-r²SCAN and r²SCAN). Each charge's start came from a search of many sites, shapes and spins in r²SCAN and HSE06, on an earlier build. HSE06 relaxed those starts. To find two states that a downhill path joins, one charge's structure is then given the other charge and relaxed. Each method relaxed both states at those spins, and followed each along the line through the minima, with closed shells kept unpolarised. Lower electronic states were searched for at both minima's structures, and not at the other points. The points take a looser SCF tolerance than the default, which moved a test's energy by under 0.2 meV. Where the carrier leaves its orbital on the defect, the difference of the two curves is extended as a straight line. Levels have Kumagai and Oba's correction (Phys. Rev. B 89, 195205), and count from that method's own band edges. The ions beyond the cell are added, as a second vibration that a point charge displaces, to the relaxation energies, Huang–Rhys factors, light, barriers and cross-sections. Cross-sections follow Alkauskas, Yan and Van de Walle (Phys. Rev. B 90, 075202), on each method's anharmonic curves. All take HSE06's electron–phonon coupling with the bands within 26 meV of the edge, uncorrected for the cell's charge, and a point charge's Sommerfeld factor at HSE06's harmonic mean mass. That analysis is by our own code. There is no spin–orbit coupling, dispersion term, vibrational entropy or narrowing of the gap by vibrations.", "lab_check": {"result": "This kind missed most of the marks that were set before it was compared with measurements. Only its levels passed. The figures are HSE06's, mostly for Si, Ge and GaN, and no gate oxide or silicon nitride was checked.", "levels": "Passed in HSE06 and DD-r²SCAN, and missed in the other two. 55 of 57 were found, and missed by 0.13 eV on average (10% of the gap), and by up to 0.67. DD-r²SCAN's missed by 0.13, HISS's by 0.18 and r²SCAN's by 0.28. Differences within a host missed by 0.14 eV, which is 90% of their mean size, though those over 0.2 eV had the right sign in 93% of pairs. The only three in oxides (Ga₂O₃ and ZnO) were all about 0.4 eV too shallow (34 to 71% of their depth). HSE06's gaps of GaN and AlN are 8% too narrow, and the other hybrids' 5 to 16% too wide. Oxides' gaps may be further off.", "relaxation_energies": "Missed. 20 were too large by 0.17 eV on average (53% of the measured mean), as an offset and not a factor, and the other hybrids' were larger still. In GaN about 0.07 eV of that comes from how the measured ones are defined. Changes within a host were good to 28%, and those over 0.1 eV had the right sign in 96% of pairs. Ten phonon energies were 37% too low, largely as they leave out the ions beyond the cell.", "light": "Missed. All 16 energies were too low, by 0.45 eV on average (17%; DD-r²SCAN's missed by 12% and HISS's by 11%) and by up to 1.3 in ZnO, though changes over 0.2 eV within a host all had the right sign. Ten widths in GaN were within 11% on average, but their order was unreliable.", "cross_sections": "Missed badly. 30 of 44 got a value. The 16 that release under three times their relaxation energy were off by a median factor of 10, and by up to 10⁵. The other 14 were off by a median factor of about 6,000, and by up to 10¹⁰ or more, nearly all too low, as were all 7 at attractive centres.", "barriers": "Missed. The cross-sections' own had a value for only 11, which missed by 0.02 eV on average, or as much as their size. Of the 16 classical barriers on the curves, 8 were under 0.1 eV, and the rest were 0.12 to 2.3 eV. So a high barrier or a small cross-section here doesn't show that the real capture is slow."}, "known_error": "A random sample, of 69 levels of 25 defects, was repeated in HSE06 in a cell about twice as large, at one k-point. In gaps over 2 eV the levels moved by 0.3% of the gap on average, the relaxation energies by 1.5% of their mean and the barriers by 5% of theirs. In narrower gaps those were 1.3%, 7% and 27%, the last mostly in a few cases. Cross-sections typically moved under twofold, but at worst by over 10⁵ (in Ge). By the later, fuller set of those repeats, about one in nine distances between the minima, and one in seven Huang–Rhys factors, moved by 10% or more. Searching 26 crossings in all coordinates changed their barriers by about 20% of their mean, and lowered 5 by over 0.1 eV. In a small cell, VASP's HSE06 repeated 172 sums of the two relaxation energies to 0.3% of their mean in the wider gaps, and to 0.5% in the narrower. In one more it ended in another electronic state, and was 55% higher. A barrier that rests on an extended curve is rough. Searching 61 defects again, with three times the random moves, found a lower state at 7 of their 183 stable charges (4%).", "definitions": "Q is the mass-weighted distance along the straight line from the higher charge's minimum (x = 0) to the lower's (x = 1). A charge's relaxation energy is its energy at the other's structure above its own minimum. Its phonon energy is from the cell's curvature along Q about that minimum, and its Huang–Rhys factor counts the phonons in its relaxation. A barrier on the curves is the least classical energy at which the two states meet, with the carrier at its band's edge. Tunnelling or a crossing off the line can make a real activation energy far lower, and a repulsive centre's field adds to it. Marcus's is (released − λ)²/4λ, for the mean relaxation energy λ, where the two are within twofold. A capture is inverted if it releases more than the final charge's relaxation energy. Light's energies are vertical ones, between the level and that band's edge. They're given where they lie in the gap and both charges keep the carrier on the defect, and don't show that it glows. A width is at half height, for a Gaussian. It takes one vibration along the line for all those in the cell, and so is narrower than they would give wherever soft and stiff ones both take part. A cross-section is for direct capture by many phonons alone, into one final structure, and is the coefficient over √(3kT/m), with the density-of-states mass. It leaves out capture through excited or hydrogen-like states, other vibrations, Auger capture and light, so a real one can be far larger. The carrier is taken to be in its band, though many oxides trap holes by themselves. A host's atom between the sites, with an empty site beside it, has sometimes just swung aside by about 1 Å, with its bonds whole. A small v is a vacancy.", "band_gap_eV": {"HSE06": 6.6, "DD-r²SCAN": 8.05, "HISS": 7.43, "r²SCAN": 5.63}, "level_above_valence_band_eV": {"HSE06": 1.23, "DD-r²SCAN": 2.17, "HISS": 1.71, "r²SCAN": 0.6}, "distance_between_the_minima_u½Å": {"HSE06": 1.9, "DD-r²SCAN": 1.75, "HISS": 1.76, "r²SCAN": 1.82}, "longest_move_of_an_atom_Å": {"HSE06": 0.3, "DD-r²SCAN": 0.23, "HISS": 0.23, "r²SCAN": 0.31}, "part_of_each_relaxation_energy_from_ions_beyond_the_cell_eV": 0.24, "states": [{"charge": 1, "net_spin_μB": 1, "structure_in_HSE06": "One N lies 0.98 Å from a 4-fold site of Si, with 2 N at 1.28 to 1.31 Å. A 3-fold site of N is empty, 2.00 Å from the N. Of the host's other atoms, these have drawn together: Si–Si from 3.04 to 2.49 Å.", "relaxation_is_a_rough_one_from_an_extended_curve_in": "r²SCAN", "relaxation_energy_eV": {"HSE06": 0.97, "DD-r²SCAN": 1.11, "HISS": 1.13, "r²SCAN": 0.72}, "phonon_energy_meV": {"HSE06": 43, "DD-r²SCAN": 48, "HISS": 48, "r²SCAN": 40}, "Huang_Rhys_factor": {"HSE06": 19.0, "DD-r²SCAN": 20.0, "HISS": 20.0, "r²SCAN": 14.0}}, {"charge": 0, "net_spin_μB": 0, "structure_in_HSE06": "One N lies 0.97 Å from a 4-fold site of Si, with 2 N at 1.28 to 1.31 Å. A 3-fold site of N is empty, 1.99 Å from the N. Of the host's other atoms, these have drawn together: Si–Si from 3.04 to 2.49 Å.", "relaxation_energy_eV": {"HSE06": 1.19, "DD-r²SCAN": 1.21, "HISS": 1.22, "r²SCAN": 1.07}, "phonon_energy_meV": {"HSE06": 46, "DD-r²SCAN": 52, "HISS": 52, "r²SCAN": 45}, "Huang_Rhys_factor": {"HSE06": 22.0, "DD-r²SCAN": 20.0, "HISS": 21.0, "r²SCAN": 20.0}}], "electron_capture": {"reaction": "v_Si(+1) + e⁻ → v_Si(0)", "centre": "attractive", "energy_released_eV": {"HSE06": 5.37, "DD-r²SCAN": 5.88, "HISS": 5.72, "r²SCAN": 5.02}, "barrier_rests_on_an_extended_curve_in": "HSE06 and r²SCAN", "barrier_on_the_curves_eV": {"HSE06": "over 2.5", "DD-r²SCAN": "over 2.5", "HISS": "over 2.5", "r²SCAN": "over 2.5"}, "Marcus's_barrier_eV": {"HSE06": "over 2.5", "DD-r²SCAN": "over 2.5", "HISS": "over 2.5", "r²SCAN": "over 2.5"}, "emitted_light_eV": {"HSE06": 4.18, "DD-r²SCAN": 4.67, "HISS": 4.5, "r²SCAN": 3.95}, "its_width_at_0_K_eV": {"HSE06": 0.66, "DD-r²SCAN": 0.67, "HISS": 0.68, "r²SCAN": 0.65}, "absorbed_light_that_frees_the_carrier_eV": {"HSE06": 6.34, "DD-r²SCAN": 6.98, "HISS": 6.84}, "doubts_on_the_cross_section": "In HSE06 the capture releases over three times its relaxation energy, where one vibration gives far too little, and other routes usually take over. An attractive centre often captures much faster through its hydrogen-like states.", "direct_multiphonon_cross_section_at_300_K_cm²": {"HSE06": "under 1e-24", "DD-r²SCAN": "under 1e-24", "HISS": "under 1e-24", "r²SCAN": "under 1e-24"}, "in_HSE06": {"coupling_eV_per_u½Å": 0.029, "coupling_taken_at": "v_Si(0)", "Sommerfeld_factor_at_300_K": 18.0}}, "hole_capture": {"reaction": "v_Si(0) + h⁺ → v_Si(+1)", "centre": "neutral", "energy_released_eV": {"HSE06": 1.23, "DD-r²SCAN": 2.17, "HISS": 1.71, "r²SCAN": 0.6}, "barrier_rests_on_an_extended_curve_in": "DD-r²SCAN and r²SCAN", "barrier_on_the_curves_eV": {"HSE06": 0.03, "HISS": 0.09, "r²SCAN": 0.01}, "Marcus's_barrier_eV": {"HSE06": 0.01, "DD-r²SCAN": 0.22, "HISS": 0.06, "r²SCAN": 0.02}, "emitted_light_eV": {"HSE06": 0.26, "DD-r²SCAN": 1.06, "HISS": 0.59}, "its_width_at_0_K_eV": {"DD-r²SCAN": 0.62}, "absorbed_light_that_frees_the_carrier_eV": {"HSE06": 2.41, "DD-r²SCAN": 3.38, "HISS": 2.93, "r²SCAN": 1.68}, "doubts_on_the_cross_section": "A value over 1.8e-14 cm² passes what s-wave scattering allows at 300 K, so it only shows that the capture is very fast.", "direct_multiphonon_cross_section_at_300_K_cm²": {"HSE06": 1.7e-14, "DD-r²SCAN": 9.8e-17, "HISS": 3.7e-15, "r²SCAN": 2.4e-14}, "its_range_among_the_hybrids_in_decades": 2.2, "in_HSE06": {"coupling_eV_per_u½Å": 0.044, "coupling_taken_at": "v_Si(+1)", "Sommerfeld_factor_at_300_K": 1.0, "coefficient_at_300_K_cm³_per_s": 1.3e-07, "cross_section_cm²": {"150 K": 2.2e-14, "450 K": 1.4e-14}, "its_activation_energy_near_300_K_eV": -0.01}}, "agreement_between_methods": {"the_level_lies": {"in the gap's lower half": "HSE06, DD-r²SCAN, HISS and r²SCAN"}, "the_lower_barrier_on_the_curves_is": {"the hole's": "HSE06, DD-r²SCAN, HISS and r²SCAN"}, "the_electron's_capture_is": {"inverted": "HSE06, DD-r²SCAN, HISS and r²SCAN"}, "the_hole's_capture_is": {"inverted": "HSE06, DD-r²SCAN and HISS", "not inverted": "r²SCAN"}, "range_of_λ_among_the_hybrids_as_percent_of_its_mean": 9}, "atoms_in_HSE06": {"orbital_that_takes_the_carrier": "By Löwdin's projections at x = 0.5 and one k-point, which can make like atoms differ, it has 70% on O2 (mostly p) and 17% on N6 (mostly p), and 3% on the half of the atoms that is furthest from the defect.", "bonds_and_near_distances_that_change_most_Å_from_+1_to_0": ["O2–N6 2.48 → 2.76", "Si3–O2 1.633 → 1.546", "Si3–N5 1.716 → 1.782", "Si3–N4 1.705 → 1.765", "Si3–N6 1.719 → 1.772", "N6–Si4 1.741 → 1.708", "Si5–N6 1.731 → 1.702"], "columns": "atom | place at x = 0, in Å from the defect's middle | move to x = 1, in Å | moments at x = 0 and 1, in μB | Bader charges likewise", "nearest_atoms": ["N1 | -0.29 0.03 0.96 | 0.01 -0.01 -0.01 | 0.00 0.00 | 0.02 0.04", "N2 | -0.35 1.14 1.59 | -0.01 -0.01 -0.01 | 0.00 0.00 | -1.20 -1.21", "N3 | -0.04 -1.11 1.54 | -0.03 -0.01 0.01 | 0.01 0.00 | -1.26 -1.27", "Si1 | 0.54 -1.28 -1.78 | 0.01 -0.01 0.01 | 0.00 0.00 | 2.45 2.46", "Si2 | -0.55 0.96 -1.77 | 0.02 -0.01 0.01 | 0.00 0.00 | 2.43 2.42", "O1 | 2.12 -1.51 -1.41 | 0.00 -0.08 -0.05 | 0.00 0.00 | -1.69 -1.69", "O2 | 2.43 0.69 1.11 | -0.22 -0.20 -0.08 | 0.75 0.00 | -1.00 -1.60", "N4 | 4.26 -0.04 -0.95 | -0.05 0.02 0.01 | 0.00 0.00 | -2.39 -2.39", "Si3 | 3.91 0.12 0.71 | -0.21 0.05 0.03 | 0.03 0.00 | 3.22 3.20", "N5 | 4.20 -1.40 1.46 | 0.00 0.02 0.01 | 0.01 0.00 | -2.38 -2.39", "N6 | 4.79 1.37 1.49 | 0.01 -0.02 -0.02 | 0.16 0.00 | -2.27 -2.39", "Si4 | 5.12 2.88 0.71 | 0.00 -0.04 0.01 | 0.01 0.00 | 3.24 3.24", "Si5 | 5.10 1.20 3.19 | 0.00 -0.01 -0.04 | 0.01 0.00 | 3.24 3.23"]}, "curves_in_HSE06": {"columns": "x | Q in u½Å | the cell's energy in eV above its own minimum, of v_Si(+1) | of v_Si(0). Brackets mark a point that the curve leaves out, as one charge's electrons are changing their state there or before it, and a dash one that wasn't obtained.", "points": ["-1.78 | -3.39 | 2.597 | (6.595)", "-1.30 | -2.48 | 1.397 | 4.819", "-0.85 | -1.63 | 0.601 | 3.209", "-0.42 | -0.80 | 0.145 | 1.902", "0.00 | 0.00 | 0.000 | 0.943", "0.25 | 0.48 | 0.050 | 0.528", "0.50 | 0.95 | 0.196 | 0.234", "0.75 | 1.43 | 0.429 | 0.058", "1.00 | 1.90 | 0.727 | 0.000", "1.39 | 2.64 | 1.223 | 0.136", "1.82 | 3.46 | (1.819) | 0.591", "2.27 | 4.32 | – | 1.391", "2.75 | 5.24 | – | 2.593"]}, "host_crystal": {"primitive_cell_Å": ["0.0000 0.0000 4.8559", "4.4423 2.7505 0.0000", "-4.4423 2.7505 0.0000"], "supercell_matrix": [[-2, 2, 1], [-2, -2, -1], [0, -2, 1]], "nearest_image_Å": 13.5, "means_over_directions_in_r²SCAN": {"optical_permittivity": 3.21, "static_permittivity": 5.98, "mean_longitudinal_optical_phonon_meV": 130}, "masses_of_one_band_and_valley_in_HSE06": {"electron": {"density_of_states": 0.46, "harmonic_mean": 0.46}, "hole": {"density_of_states": 2.3, "harmonic_mean": 2.3}}}, "run_times": ["HSE06 relaxation and search for lower electronic states in our DFT code, 3 runs (159 atoms): 17 to 19 s each on one H100.", "HSE06 in our DFT code: both charges' relaxations, the points of both curves, and the searches for lower electronic states (159 atoms): 176 s on one H100.", "HSE06 relaxation of the perfect supercell, and band edges in the primitive cell, in our DFT code (160 atoms): 15 s on one H200.", "HSE06 electron–phonon couplings with the band edges in our DFT code (159 atoms): 123 s on one H100.", "DD-r²SCAN in our DFT code: both charges' relaxations, the points of both curves, and the searches for lower electronic states (159 atoms): 214 s on one H100.", "DD-r²SCAN relaxation of the perfect supercell, and band edges in the primitive cell, in our DFT code (160 atoms): 26 s on one H200.", "HISS in our DFT code: both charges' relaxations, the points of both curves, and the searches for lower electronic states (159 atoms): 206 s on one H100.", "HISS relaxation of the perfect supercell, and band edges in the primitive cell, in our DFT code (160 atoms): 36 s on one H200.", "r²SCAN in our DFT code: both charges' relaxations, the points of both curves, and the searches for lower electronic states (159 atoms): 951 s on 32 vCPUs (AMD EPYC 9755).", "r²SCAN relaxation of the perfect supercell, and band edges in the primitive cell, in our DFT code (160 atoms): 18 s on 32 vCPUs (AMD EPYC)."]}